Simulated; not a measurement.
{"formula": "ZrTi6Sn6", "space_group": "P6/mmm", "property": "orbital make-up of the electronic states", "method": {"name": "r²SCAN, with Löwdin's projections of the states", "program": "our DFT code", "known_error": "In our tests on 61 crystals, our DFT code and VASP agreed within 0.05 eV on a centre and 1 point on a share nine times in ten, but another choice of orbitals often changes a share by 10 to 60% of itself, and typically moves a centre by 0.1 eV, or by 0.3 for an early metal's d and 0.7 for a metal's p."}, "notes": ["Our DFT code projects the states on free atoms' orbitals, made orthogonal by Löwdin's method, and our own script averages over energy, so counts and shares are approximate.", "A shell's centre is the mean energy of the middle 80% of its filled states, over all its element's atoms, and its marks are the means around their 10% and 90% points. Its count includes its share of the bonds, so a formally empty shell has one too.", "Energies are from the Fermi level, and states are counted down to −17 eV. A shell may have gaps between its marks, so its centre is a mean and needn't be a level. Weight in a distant band can pull a mark far out, and the centre too.", "Densities of states are of both spins, and are converged to about 5%, except beside narrow peaks and in dips. Those at the Fermi level are averaged over about 0.1 eV, so beside a steep edge they take in its tail.", "The rest of the states lies in shells that aren't named, such as most elements' outer s, or in no orbital, as between the atoms. Most metals' empty p shells aren't projected on, so their neighbours' counts and shares take in part of that weight.", "These states are calculated without spin–orbit coupling, which would split Sn 5p.", "The remaining notes are on the crystal's structure and ground state.", "r²SCAN can give a metal moments that are too large, or that the real one lacks, and can choose the wrong order."], "values": {"filled_shells": {"Zr 4d": {"electrons_per_atom": 3.1, "centre_eV": -1.6, "lower_mark_eV": -5.3, "upper_mark_eV": -0.3}, "Ti 3d": {"electrons_per_atom": 3.0, "centre_eV": -1.52, "lower_mark_eV": -4.1, "upper_mark_eV": -0.3}, "Sn 5s": {"electrons_per_atom": 1.4, "centre_eV": -7.54, "lower_mark_eV": -9.4, "upper_mark_eV": -4.0}, "Sn 5p": {"electrons_per_atom": 2.9, "centre_eV": -2.66, "lower_mark_eV": -5.7, "upper_mark_eV": -0.9}}, "states_at_the_fermi_level_per_eV_per_atom": 0.47, "mean_states_per_eV_per_atom_in_ranges_from_the_fermi_level": {"−1.5 to 0 eV": 0.86, "−0.3 to 0 eV": 0.65, "0 to 0.3 eV": 0.49, "0 to 1.5 eV": 0.74}, "shares_at_the_fermi_level_percent": {"Ti 3d": 66, "Zr 4d": 14, "Sn 5p": 14, "Sn 5s": 1, "the rest": 5}, "states_at_the_fermi_level_per_eV_per_atom_of_its_element": {"Zr 4d": 0.87, "Ti 3d": 0.67, "Sn 5s": 0.013, "Sn 5p": 0.14}}, "structure": {"cell": {"a": 5.67, "c": 9.535}, "sites": [["Zr", "1a", 0, 0, 0], ["Ti", "6i", 0.5, 0, 0.2466], ["Sn", "2c", "1/3", "2/3", 0], ["Sn", "2d", "1/3", "2/3", 0.5], ["Sn", "2e", 0, 0, 0.314]], "relaxed_in": "r²SCAN", "starting_structure": "a calculated one from the Alexandria database"}, "ground_state": {"method": "r²SCAN", "program": "our DFT code", "energy_above_hull_meV_per_atom": 0, "magnetic_order": "antiferromagnetic"}, "notes_on_the_results": {"notes": ["Within 1.5 eV of the Fermi level the density of states, per eV and atom and averaged over about 0.1 eV, is highest (1.44) at −1.15 eV. It stays above half of that from −1.93 to −0.83 eV, which reaches beyond those 1.5 eV. Within 1.5 eV of the Fermi level it is lowest (0.39) at +0.10 eV."]}, "run_times": {"this_property": ["Our DFT code, r²SCAN single point with density of states (26 atoms, 147 k-points, 784-point k-mesh for the density of states, spin-polarised): 87 s on 16 vCPUs (AMD EPYC)."]}}